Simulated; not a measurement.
{"formula": "Cs3Np2ZrSe6", "space_group": "C2/m", "property": "magnetic ground state among collinear orders", "method": {"name": "r²SCAN+rVV10", "program": "dft", "known_error": "On compounds of Ce, Yb and the actinides in our tests, it told rightly whether a magnet has a net moment or is an antiferromagnet in 29 of 41, and gave moments to 30 of 43 that have no magnetic order."}, "notes": ["The moments are spins alone, and a site's is that within a sphere whose radius is about 0.4 of its atom's shortest bond.", "A label such as Se1 counts that element's sites, in the structure's order.", "The values with spin–orbit coupling rest on a further run, with no atom moved and the spins started along c. All the others leave it out. A small change in an actinide's spin doesn't show that the coupling matters little.", "A partly filled 5f shell has several states in r²SCAN, and a calculation can end in one that is up to 0.1 eV per atom above the lowest, with another gap and another ranking of the magnetic orders. In our tests, r²SCAN's volumes for metals with moments on uranium, plutonium or americium ran from 6% too small to 15% too large.", "The moments on neptunium are the spins alone, without the orbital moment, which opposes the spin and is usually as large or larger. The real moments on neptunium, and their order, may be quite different, and in many such metals they vanish.", "DFT can miss strong correlation in the 5f bands of neptunium, so the real states at the Fermi level may be quite different.", "r²SCAN+rVV10 can give a metal moments that are too large, or that the real one lacks, and can choose the wrong order."], "caution": "Some of these results are doubtful; see the notes after them.", "values": {"magnetic_order": "antiferromagnetic", "kind_of_order_is_decided_in_this_method": false, "net_moment_μB_per_formula_unit": 0.0, "site_moments_μB": {"Np": [3.76, -3.76], "Zr": [0.42, -0.42], "Se1": [0.03, -0.03], "Se2": [0.03, -0.03]}, "with_spin_orbit": {"sizes_of_spin_moments_μB": {"Np": 3.61, "Zr": 0.41}}, "without_it_on_the_same_k_points": {"sizes_of_spin_moments_μB": {"Np": 3.76, "Zr": 0.4}}, "list_of_orders": [{"order": "the ground state's order (spins opposed in none of the Np–Zr pairs at 4.15 Å, none of the Np–Np pairs at 4.18 Å and all at 8.67 Å)", "energy_meV_per_magnetic_atom": -1.8}, {"order": "parallel spins", "energy_meV_per_magnetic_atom": 0}, {"order": "spins opposed in none of the Np–Zr pairs at 4.15 Å, half of the Np–Np pairs at 4.18 Å and none at 8.67 Å", "energy_meV_per_magnetic_atom": 11.0}, {"order": "spins opposed in all of the Np–Zr pairs at 4.15 Å, all of the Np–Np pairs at 4.18 Å and all at 8.67 Å (0.2 μB on Zr)", "energy_meV_per_magnetic_atom": 159}]}, "structure": {"cell": {"a": 7.316, "b": 12.578, "c": 8.67, "beta": 105.95}, "sites": [["Cs", "2a", 0, 0, 0], ["Cs", "4g", 0, 0.33, 0], ["Np", "4h", 0, 0.1697, 0.5], ["Zr", "2d", 0, 0.5, 0.5], ["Se", "4i", 0.2494, 0, 0.687], ["Se", "8j", 0.223, 0.3418, 0.6888]], "relaxed_in": "r²SCAN+rVV10", "starting_structure": "a calculated one from the Alexandria database"}, "ground_state": {"method": "r²SCAN+rVV10", "program": "dft", "energy_above_hull_meV_per_atom": 43}, "notes_on_the_results": {"notes": ["By their coarse meshes of k-points, the list's energies can be several meV off.", "The magnetic order is undecided, since the lowest states are too close to rank with confidence. One of them has a net moment of 9.0 μB per formula unit, and the values are for another. Spins are parallel out to 8.47 Å, and opposed in all of the Zr–Zr pairs at 8.67 Å and in all of the Np–Np pairs at 8.67 Å. The spins form alternating (001) layers, 8.3 Å apart.", "This is the lowest state found from 14 collinear starts. The list's distances and energies, per Np or Zr atom, are from rougher runs with fewer k-points, on the structure relaxed from parallel spins. With the full k-points, and relaxed only where that promised a gain, this state lies 1.9 meV per Np or Zr atom below parallel spins. Relaxing this order promised next to no gain, so its structure is the one to which the parallel start relaxed. The list leaves out further states, from +11.4 up."]}}